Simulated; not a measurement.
{"material": "amorphous Si₇₂Y₂₁Al₇ oxynitride with 72% N", "nominal_atomic_percent": {"Al": 2.96, "N": 41.59, "O": 16.17, "Si": 30.41, "Y": 8.87}, "how_its_cells_were_made": "The learned potential PET-MAD-S 1.6 cooled 6 melts of about 101 atoms (starting temperature 3700 to 4200 K) at 81 to 92 K/ps, with its pressure corrected to DFT's, to 45% of their starting temperature, and then to 300 K in a few ps. VASP, in r²SCAN+rVV10 without spin, then relaxed each glass's atoms and volume at 0 K. Springs kept the hot anions from pairing. So fast a quench leaves more disorder than a real glass has, and the composition may really crystallise or unmix.", "cell": "Number 4 of 6. One cell's values scatter about the glass's.", "atoms_in_the_cell": {"Al": 3, "N": 42, "O": 17, "Si": 31, "Y": 9}, "structure": {"method": "A learned potential's quench, last relaxed in r²SCAN+rVV10 by our DFT code.", "cubic_cell_side_angstrom": 10.708, "positions_angstrom": {"Al": [[6.13, 9.57, 1.94], [9.19, 3.19, 2.25], [5.33, 4.88, 2.93]], "N": [[4.43, 10.08, 2.06], [2.08, 7.41, 7.2], [3.1, 0.41, 7.04], [8.09, 4.97, 10.36], [5.92, 6.46, 9.48], [6.16, 9.04, 8.43], [2.17, 5.43, 0.83], [10.19, 6.73, 5.78], [9.08, 4.13, 3.89], [5.03, 1.45, 5.35], [1.07, 0.71, 8.7], [5.55, 1.36, 10.65], [0.13, 8.82, 9.68], [6.28, 4.82, 4.51], [3.39, 5.59, 8.52], [10.2, 4.43, 1.33], [8.31, 2.35, 0.64], [1.17, 2.6, 7.1], [6.54, 8.42, 0.58], [7.71, 5.38, 6.77], [2.95, 5.06, 5.88], [9.75, 2.52, 9.24], [5.01, 6.87, 6.45], [6.59, 8.25, 3.23], [8.71, 6.95, 1.55], [0.74, 0.53, 5.47], [7.55, 0.03, 4.72], [1.45, 3.42, 9.95], [2.26, 10.24, 0.29], [5.3, 4.17, 10.14], [0.9, 10.3, 2.78], [7.18, 2.94, 8.77], [6.2, 5.8, 1.61], [7.98, 0.24, 9.97], [4.01, 8.59, 10.11], [5.07, 9.39, 5.74], [7.38, 0.19, 1.97], [10.64, 0.5, 0.46], [3.03, 7.84, 1.99], [7.54, 2.69, 5.96], [7.51, 8.01, 5.97], [5.51, 4.34, 7.27]], "O": [[4.26, 2.3, 8.69], [1.48, 5.78, 3.5], [10.64, 5.91, 10.14], [4.63, 3.42, 2.28], [3.09, 10.48, 4.41], [2.29, 3.29, 4.18], [9.08, 7.35, 8.16], [9.48, 1.6, 3.13], [2.36, 1.8, 1.75], [0.46, 7.34, 1.91], [7.09, 2.43, 3.41], [0.14, 9.04, 6.99], [9.14, 8.66, 3.76], [6.68, 0.61, 7.4], [8.82, 9.92, 7.88], [1.44, 8.53, 4.8], [3.9, 5.73, 3.5]], "Si": [[7.7, 8.92, 4.48], [7.39, 10.3, 8.47], [0.71, 2.49, 8.76], [6.68, 1.14, 5.83], [9.36, 1.24, 10.35], [1.41, 0.52, 1.51], [1.4, 10.14, 4.36], [3.47, 9.12, 1.0], [1.91, 6.6, 2.04], [6.06, 5.54, 6.06], [0.78, 4.63, 0.2], [1.45, 0.83, 6.99], [2.68, 4.9, 4.27], [3.29, 6.28, 6.95], [5.66, 8.1, 9.86], [8.71, 6.81, 6.64], [4.11, 0.03, 5.75], [9.34, 5.75, 0.53], [8.4, 3.38, 9.87], [7.96, 0.99, 3.35], [7.1, 1.03, 0.53], [7.05, 7.28, 1.79], [4.97, 5.23, 8.74], [6.43, 5.37, 10.71], [5.64, 2.61, 9.5], [9.89, 8.77, 8.26], [7.17, 3.76, 7.28], [0.86, 10.29, 9.96], [0.79, 7.8, 6.17], [7.57, 3.66, 4.49], [5.93, 8.36, 6.73]], "Y": [[9.94, 6.29, 3.57], [2.02, 7.12, 9.51], [4.18, 8.19, 3.9], [0.22, 2.65, 4.95], [3.35, 3.49, 0.49], [9.9, 9.07, 1.7], [4.22, 1.46, 3.06], [3.53, 3.03, 6.68], [3.89, 0.07, 9.16]]}}, "density": {"method": "The volume that VASP's r²SCAN+rVV10 gave after the learned potential's quench.", "known_error": "It was 4% from the measured density (root mean square) in 45 oxide glasses and dense films.", "g_per_cm3": 3.53}, "thermal_conductivity": {"method": "Calculated by the harmonic theory of Allen and Feldman, in r²SCAN+rVV10 without spin, by our plane-wave PAW DFT code. That relaxed the cell's atoms again at its volume, to 0.003 eV/Å, and found its force constants by perturbation theory, at 500 eV and Γ. They were interpolated to 4×4×4 wavevectors, with the long-ranged forces of the Born charges. A mode's diffusivity sums its couplings to the others by the heat flux, and we gave that sum's delta function a Gaussian's standard deviation of 1.6 meV, which is four spacings of the lower half of the modes. The modes have Bose–Einstein statistics, and the structure is frozen at every temperature. Anharmonicity, the long free paths of sound waves, any electrons' heat and a film's interfaces are left out.", "known_error": "It usually reads low, and it failed its check on films. For about 55 bulk oxide glasses at room temperature, it gave a median 0.8 of the measured value, and 0.65 to 1.1 for eight in ten. About a quarter of those were measured as diffusivities, which we multiplied by our own heat capacities. For 19 oxide and nitride films the median was 0.8 too, but that range was 0.5 to 1.6, and it predicted the changes between one laboratory's films no better than assuming none. In–Zn and In–Ga–Zn oxides read 0.45 to 0.75, and no oxide of Hf or Zr could be checked. Other temperatures are nearly unchecked, and the cold values can be much lower still, as Si₃N₄'s was at 100 K.", "at_300_k_w_per_m_k": 1.02, "along_x_y_and_z_at_300_k_w_per_m_k": [0.977, 1.03, 1.04], "by_temperature_w_per_m_k": {"100 K": 0.407, "150 K": 0.631, "200 K": 0.799, "250 K": 0.924, "300 K": 1.02, "400 K": 1.14, "500 K": 1.22, "600 K": 1.27}}, "dielectric_response": {"method": "Perturbation theory in r²SCAN+rVV10 by our DFT code, on a shifted 2×2×2 mesh, with the ions' part from the harmonic modes at Γ. One soft mode can dominate that part in a cell.", "known_error": "These weren't themselves checked against measurements. In 356 oxide cells both constants were a median 2% above those of a method in VASP, whose static constant erred by about 25% against measured oxides. That one was 1.6 to 1.8 times too high for five of nine films with much La or Zr, and only 0.4 to 0.6 of the four highest measured constants, those of Nb₂O₅, SrTa₂O₆, LaLuO₃ and a bismuth borate.", "electronic_dielectric_constant": 3.96, "static_dielectric_constant": 10.7, "mean_born_charges_e": {"Al": 2.63, "N": -2.47, "O": -2.11, "Si": 3.18, "Y": 3.71}}, "run_times": ["r²SCAN+rVV10 relaxation, perturbation theory with a field and Allen–Feldman sums in our DFT code (102 atoms): 409 s on 16 vCPUs (AMD EPYC)."]}